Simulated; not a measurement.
{"formula": "K2SrPbBr6", "space_group": "P2_1/c", "property": "Bader charges", "method": {"name": "r²SCAN+rVV10, with Bader's analysis of the density", "program": "our DFT code", "known_error": "In our tests on over 100 crystals, our DFT code's and VASP's mean charges of an element differed by 0.01 e in the median, and by about 0.3 e at most, in perchlorates, where our DFT code's match a calculation with all the electrons."}, "notes": ["A Bader charge is not an oxidation state: in a salt it's usually smaller, and in an alloy it also counts how the atoms share the space.", "Our own script averages the atoms' charges, and gives any maximum of the density on a bond between two like atoms of a non-metal or metalloid to those atoms.", "The values leave out spin–orbit coupling.", "The remaining notes are on the crystal's structure and ground state.", "Without spin–orbit coupling, the gap in r²SCAN+rVV10 of a halide of Tl or Pb is typically about 10% too narrow.", "With spin–orbit coupling a gap in r²SCAN+rVV10 is usually too narrow, so it needn't be nearer the real one than the gap without."], "structure": {"cell": {"a": 7.558, "b": 8.338, "c": 13.411, "beta": 123.63}, "sites": [["K", "4e", 0.2905, 0.0962, 0.7516], ["Sr", "2a", 0, 0, 0], ["Pb", "2d", 0.5, 0, 0.5], ["Br", "4e", 0.1106, 0.0495, 0.2514], ["Br", "4e", 0.2425, 0.6871, 0.0686], ["Br", "4e", 0.3934, 0.1867, 0.0673]], "relaxed_in": "r²SCAN+rVV10", "starting_structure": "a calculated one from the Alexandria database"}, "values": {"mean_charges_e": {"K": 0.86, "Sr": 1.58, "Pb": 1.22, "Br": -0.75}, "mean_basin_volumes_Å3": {"K": 22.4, "Sr": 19.3, "Pb": 25.0, "Br": 43.8}}, "ground_state": {"method": "r²SCAN+rVV10", "program": "our DFT code", "energy_above_hull_meV_per_atom": 29, "magnetic_order": "none"}, "run_times": {"this_property": ["Our DFT code, r²SCAN+rVV10 single point with Bader charges (20 atoms, 60 k-points): 18 s on 16 vCPUs (AMD EPYC)."]}}